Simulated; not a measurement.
{"formula": "CaYAgGe", "space_group": "F-43m", "property": "plasma frequency and Fermi velocity", "method": {"name": "r²SCAN", "program": "The DFT code and BoltzTraP2 26.3.1", "known_error": "In our tests on 28 metals, its plasma frequencies missed the measured ones by 13% in the median and were mostly too high, most of all in the magnets Fe and FeSn, at 1.7 and 2.6 times the measured."}, "notes": ["BoltzTraP2 interpolated the bands from 3276 irreducible k-points. The sums over the Fermi surface are at 300 K, without spin–orbit coupling. The plasma frequency is Drude's, unscreened. All electrons are taken to have one mean free path λ, which isn't calculated. Correlations that make electrons heavier are left out."], "structure": {"cell": {"a": 7.203}, "sites": [["Ca", "4a", 0, 0, 0], ["Y", "4b", 0.5, 0.5, 0.5], ["Ag", "4c", 0.25, 0.25, 0.25], ["Ge", "4d", 0.75, 0.75, 0.75]], "relaxed_in": "r²SCAN", "starting_structure": "a calculated one from the Alexandria database"}, "values": {"plasma_frequency_eV": 3.79, "rms_fermi_velocity_1e5_m_per_s": 6.04, "resistivity_times_mean_free_path_1e-16_ohm_m2": 22.5}, "ground_state": {"method": "r²SCAN", "program": "dft", "energy_above_hull_meV_per_atom": 109, "magnetic_order": "none"}, "notes_on_the_results": {"notes": ["On their own k-mesh, these sums have 0.35 states per eV and atom at the Fermi level."]}, "run_times": {"this_property": ["r²SCAN single point with band energies, 9 runs (4 atoms, 8×8×8 k-mesh): from 8 s (bands at 35 k-points) to 18 s (bands at 320 k-points) on 4 vCPUs (AMD EPYC), summing to 2.2 min.", "r²SCAN single point with band energies, 3 runs (4 atoms, 8×8×8 k-mesh): from 13 s to 16 s (both of those: bands at 1,638 k-points) on 16 vCPUs (AMD EPYC), summing to 43 s.", "BoltzTraP2, band interpolation and Boltzmann transport, 5 runs (4 atoms, 3 bands): from 7 s (35 irreducible k-points) to 27 s (1,240 irreducible k-points) on 4 vCPUs (AMD EPYC), summing to 59 s.", "BoltzTraP2, band interpolation and Boltzmann transport (4 atoms, 3 bands, 3,276 irreducible k-points): 2.2 min on 32 vCPUs (AMD EPYC).", "Together these used 96 vCPU-minutes."]}}